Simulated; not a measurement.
{"formula": "BaY2O4", "space_group": "Cmcm", "property": "effective masses", "method": {"name": "r²SCAN without spin–orbit coupling or phonons, as the bare bands' conductivity masses, averaged over each edge's carriers at 300 K", "program": "The DFT code and BoltzTraP2 26.3.1", "known_error": "We have no test on bands as narrow as its holes', whose masses depend strongly on the functional, and whose real carriers often hop as small polarons, while in our tests the electrons' masses of 12 semiconductors were 8% off HSE06's."}, "notes": ["A carrier's mass is the harmonic mean over directions.", "The distance to the next band is the least at one k-point, among the states within 0.1 eV of the edge.", "Coordinates of k are in the reciprocal axes of the conventional cell.", "The remaining notes are on the crystal's structure and ground state.", "The gap in r²SCAN is typically 20 to 30% too narrow, by our tests."], "caution": "The crystal's structure or ground state is in some doubt; see the notes after the results.", "structure": {"cell": {"a": 3.429, "b": 11.31, "c": 11.411}, "sites": [["Ba", "4c", 0, 0.1124, 0.25], ["Y", "8f", 0, 0.3656, 0.0708], ["O", "4a", 0, 0, 0], ["O", "4c", 0, 0.44, 0.25], ["O", "8f", 0, 0.261, 0.6022]], "relaxed_in": "r²SCAN", "starting_structure": "a calculated one from the Alexandria database"}, "values": {"electron_mass_mₑ": 0.62, "electron_masses_by_direction_mₑ": {"along a": 0.4, "along b": 0.67, "along c": 1.1}, "electron_density_of_states_mass_mₑ": 0.67, "effective_density_of_conduction_states_at_300_K_per_cm3": 1.4e+19, "conduction_bottom_at": "zone-boundary point k = (0, 1, 0)", "distance_to_the_next_conduction_band_eV": 0.35, "hole_mass_mₑ": 3.5, "hole_masses_by_direction_mₑ": {"along a": 2.7, "along b": 3.0, "along c": 6.6}, "hole_density_of_states_mass_mₑ": 7.9, "effective_density_of_valence_states_at_300_K_per_cm3": 5.6e+20, "valence_top_at": "zone-boundary point k = (0, 1, 0.5)", "distance_to_the_next_valence_band_eV": 0.0}, "ground_state": {"method": "r²SCAN", "program": "dft", "energy_above_hull_meV_per_atom": 44, "magnetic_order": "none"}, "notes_on_the_results": {"notes": ["Two bands meet at the valence top.", "The remaining notes are on the crystal's structure and ground state.", "The crystal lies 44 meV per atom above another structure of this formula, one from the Materials Project in space group Pnma."]}, "run_times": {"this_property": ["r²SCAN single point with band energies, 2 runs (14 atoms, 48 k-points): 10 s (bands at 1 k-point) and 16 s (bands at 54 k-points) on 4 vCPUs (AMD EPYC).", "r²SCAN single point with band energies, 5 runs (14 atoms, 48 k-points): from 9 s (bands at 95 k-points) to 18 s (bands at 275 k-points) on 16 vCPUs (AMD EPYC), summing to 63 s.", "BoltzTraP2, band interpolation and Boltzmann transport (14 atoms, 8 bands, 649 irreducible k-points): 20 s on 4 vCPUs (Intel Xeon).", "Together these used 20 vCPU-minutes."]}}